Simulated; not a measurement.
{"material": "amorphous SiO₂/largely crystalline HfO₂ with an oxide layer of La, at 3.6×10¹⁴ cations/cm²", "family": "thinner and thicker dipole layers between amorphous silica and largely crystalline hafnia", "design": {"dopant": "La", "codopant": null, "share": 50, "cations": 4}, "added_cations_1e14_per_cm2": {"La": 3.63}, "method": "Learned potentials made this structure. NEP89 quenched the two films, and PET-MAD relaxed them, and then, with every mass set to 25 u, melted the middle of the stack at 5000 K, held it at 3200 K for 4.5 ps, cooled it to 1400 K in 9 ps and then to 100 K, and relaxed it. r²SCAN at 500 eV (PAW, Γ point, dipole correction) then relaxed it for up to 12 steps, towards 0.12 eV/Å. Atoms tagged 0 stayed where the potentials put them, and those tagged 2 moved as one body. The undoped stacks' and crystalline oxides' values were calculated beforehand in the DFT code, with the same PAW files. A threshold shift is the vacuum step of a blank, which is the same stack with a layer of HfO₂, less this stack's. The blank's layer has as many cations as this one. What HSE06 adds to the blank is taken from a blank with eight. No cell was tested for whether bonds still join the silica to the hafnia.", "check_against_measurements": "At this dose the method failed its check. With La, Al and Y, mean shifts from the blank were 0.165 V off, where predicting no shift gives 0.166, though the three came out in the measured order. From the stack with no layer, which wasn't the check's zero, they were 0.05 V off. The measured values were interpolated or scaled from other doses, and the other elements and quantities are unchecked at this one. Measured with La alone, in other stacks: −55 mV for each 10¹⁴/cm² (Suarez-Segovia et al., IEEE Electron Device Letters), and −0.35 V from a cap of unknown dose (Sato et al., VLSI Symposium 2008).", "limits": "There is no silicon channel, gate metal or fixed charge, and the layer was put at the interface by hand. The potentials have no explicit long-range electrostatics. PET-MAD's energies favour large dipoles more than r²SCAN's do, so it probably exaggerates differences between layers. The slab's free faces can set its gap. The melt's height is fixed by an assumed volume for each oxide, which the added thickness mostly repeats.", "note": "This is one small glass. Its step scatters from glass to glass by 0.6 to 1.2 V, depending on the layer, so only the mean of many is a prediction. A state's shares are as the DFT code divides it among the atoms, and another division would give other shares.", "zero_of_the_shifts": "The blank only adds HfO₂ to HfO₂, which should shift nothing, yet its vacuum step lies 0.21 ± 0.05 V from that of the stack with no layer, for an unknown cause. So the zero of these shifts is unsure by about that much, and those from the blank were mostly more negative than the measured ones.", "threshold_shift_of_all_cells_V": {"mean": -0.358, "standard_error": 0.069, "cells": 128, "mean_from_the_stack_with_no_layer": -0.145}, "r2SCAN": {"vacuum_step_hafnia_less_silica_eV": -0.421, "slab_gap_eV": 4.002, "highest_filled_state_shares": {"O": 0.96, "Si": 0.0, "Hf": 0.04, "La": 0.0}, "lowest_empty_state_shares": {"O": 0.47, "Si": 0.03, "Hf": 0.15, "La": 0.35}, "threshold_shift_V": -0.272, "largest_force_left_eV_per_angstrom": 0.103, "dopants": {"La": {"effective_coordination_number": 4.88, "oxygen_bond_angstrom": 2.396, "share_of_its_oxygens_on_Si": 0.31, "share_of_its_oxygens_on_Hf": 0.75}}, "Si_O_Si_bridges": 42, "oxygens_on_one_Si": 12, "O_O_bonds": 0}, "structure_from_the_learned_potentials": {"cell_angstrom": [10.5, 10.5, 28.0], "elements": "O Si O O Si O O O O O O O Si Si O O Si Si O O Si O O O O O O Si Si O Si Si O Si Si Si O Si O O O Si Si O O O O O Si Si O O Si Si O O O O O O Si O O O O Si O O O O Si O O O O Hf O O Hf O O O O O O O Hf O O O O O O Hf O O O O Hf O O O Hf Hf O O Hf Hf O O O O O O O O Hf O Hf O Hf Hf O Hf O Hf O Hf O Hf Hf O Hf O O Hf O Hf Hf O O Hf O Hf La La O O O O O O La La", "tags": "1110101000100111000001001001111110110001010111110001001000010100101100101222221122111122212121221122121111222111111212221222212121112121222112111111111111", "positions_angstrom": [[4.91, 4.238, 10.317], [1.586, 7.682, 11.977], [0.725, 3.694, 12.291], [10.174, 3.996, 5.319], [4.163, 0.923, 10.472], [6.128, 1.006, 5.797], [5.703, 1.435, 10.357], [4.032, 7.667, 8.421], [0.287, 7.834, 7.635], [8.171, 8.088, 7.985], [7.092, 9.34, 16.897], [9.475, 1.37, 5.711], [5.433, 10.312, 6.692], [3.553, 3.729, 9.552], [9.737, 8.433, 9.96], [10.222, 1.176, 11.112], [9.619, 8.668, 8.385], [2.504, 10.096, 6.953], [2.319, 4.42, 5.698], [2.261, 8.677, 6.151], [0.765, 8.012, 6.091], [6.906, 7.035, 10.028], [1.303, 0.606, 6.58], [10.314, 9.224, 5.48], [8.36, 9.903, 11.677], [5.412, 8.695, 6.374], [7.575, 3.194, 5.621], [4.831, 6.385, 16.599], [6.747, 8.517, 15.499], [3.372, 2.074, 9.601], [7.14, 6.444, 11.51], [8.658, 0.996, 11.21], [10.278, 4.373, 9.943], [4.936, 7.294, 7.116], [5.616, 4.639, 11.731], [0.927, 4.683, 11.044], [6.409, 2.52, 7.924], [6.594, 1.3, 8.985], [6.242, 6.45, 7.564], [2.355, 4.4, 10.368], [8.523, 5.543, 8.543], [9.276, 8.58, 11.504], [10.264, 0.127, 6.364], [8.039, 1.206, 9.693], [3.208, 6.652, 16.785], [3.737, 0.972, 12.014], [1.933, 4.213, 18.785], [5.081, 4.968, 15.868], [9.132, 2.937, 6.028], [0.816, 5.0, 5.952], [6.099, 10.469, 8.174], [2.403, 8.089, 10.603], [6.217, 2.586, 6.298], [9.75, 4.507, 8.417], [5.226, 7.813, 15.798], [9.269, 3.171, 7.632], [0.504, 5.069, 7.55], [4.152, 6.164, 6.24], [0.719, 6.55, 5.387], [4.316, 9.818, 10.172], [3.755, 4.588, 6.471], [5.81, 6.45, 17.893], [2.544, 9.824, 8.545], [3.454, 4.271, 8.034], [2.456, 7.938, 13.309], [7.463, 6.754, 8.556], [0.248, 8.662, 12.222], [7.856, 1.806, 12.402], [3.888, 0.28, 6.551], [4.923, 3.544, 5.972], [3.332, 8.74, 9.452], [9.679, 10.195, 7.827], [4.713, 3.741, 18.745], [2.677, 2.429, 20.661], [10.452, 2.421, 20.855], [4.082, 7.67, 21.151], [2.71, 0.672, 22.612], [7.961, 0.673, 22.612], [0.583, 1.187, 15.892], [8.392, 7.308, 12.077], [10.445, 5.917, 20.86], [7.955, 4.172, 22.626], [10.253, 10.018, 16.849], [3.726, 7.606, 19.118], [2.704, 5.038, 14.404], [0.969, 6.199, 11.673], [9.328, 4.168, 21.151], [2.705, 4.169, 22.621], [0.271, 0.666, 22.67], [0.953, 3.222, 16.139], [2.669, 5.915, 20.664], [7.866, 7.398, 15.22], [7.919, 5.915, 20.665], [0.224, 3.735, 17.935], [7.928, 2.431, 20.665], [10.452, 9.416, 20.852], [7.452, 4.261, 17.007], [2.481, 9.446, 17.148], [1.419, 2.42, 22.243], [7.958, 7.668, 22.616], [3.95, 0.757, 19.022], [5.517, 7.675, 22.681], [7.538, 5.577, 18.543], [3.104, 2.472, 18.446], [5.132, 3.656, 12.897], [8.671, 6.903, 17.853], [4.081, 4.172, 21.15], [6.67, 2.423, 22.248], [5.198, 9.42, 20.859], [1.57, 10.322, 14.695], [1.289, 1.523, 17.947], [9.564, 0.387, 19.074], [9.129, 1.858, 16.482], [2.507, 2.471, 14.121], [0.45, 5.599, 17.288], [0.267, 7.669, 22.676], [2.156, 8.51, 15.266], [5.521, 0.672, 22.673], [9.333, 7.666, 21.148], [5.514, 4.172, 22.679], [8.324, 0.378, 17.554], [4.087, 0.674, 21.147], [2.706, 7.668, 22.618], [6.665, 5.921, 22.251], [5.202, 2.424, 20.858], [4.063, 3.607, 14.677], [5.195, 5.923, 20.864], [0.889, 9.805, 18.506], [2.676, 9.419, 20.662], [2.135, 6.395, 18.566], [9.537, 6.568, 16.034], [6.046, 2.435, 15.074], [1.418, 9.416, 22.243], [9.153, 4.248, 19.044], [7.928, 9.419, 20.663], [1.061, 4.023, 14.266], [0.264, 4.167, 22.677], [9.338, 0.668, 21.145], [6.668, 9.42, 22.245], [3.879, 2.57, 16.558], [0.841, 7.859, 18.816], [1.414, 5.916, 22.247], [10.338, 2.005, 14.167], [5.856, 3.04, 17.169], [5.877, 0.881, 13.177], [4.755, 9.344, 18.119], [6.454, 9.601, 14.35], [6.642, 1.384, 17.87], [5.596, 6.28, 12.116], [9.733, 4.973, 14.769], [0.468, 7.706, 15.414], [7.293, 4.779, 11.542], [8.284, 3.144, 14.531], [1.382, 1.035, 12.569]]}, "structure_after_r2SCAN": {"cell_angstrom": [10.5, 10.5, 28.0], "elements": "O Si O O Si O O O O O O O Si Si O O Si Si O O Si O O O O O O Si Si O Si Si O Si Si Si O Si O O O Si Si O O O O O Si Si O O Si Si O O O O O O Si O O O O Si O O O O Si O O O O Hf O O Hf O O O O O O O Hf O O O O O O Hf O O O O Hf O O O Hf Hf O O Hf Hf O O O O O O O O Hf O Hf O Hf Hf O Hf O Hf O Hf O Hf Hf O Hf O O Hf O Hf Hf O O Hf O Hf La La O O O O O O La La", "tags": "1110101000100111000001001001111110110001010111110001001000010100101100101222221122111122212121221122121111222111111212221222212121112121222112111111111111", "positions_angstrom": [[4.913, 4.245, 10.282], [1.586, 7.616, 11.94], [0.673, 3.648, 12.269], [10.174, 3.996, 5.319], [4.175, 0.927, 10.474], [6.128, 1.006, 5.797], [5.717, 1.424, 10.355], [4.032, 7.667, 8.421], [0.287, 7.834, 7.635], [8.171, 8.088, 7.985], [7.049, 8.928, 16.833], [9.475, 1.37, 5.711], [5.433, 10.312, 6.692], [3.553, 3.721, 9.55], [9.755, 8.402, 9.952], [10.261, 1.032, 11.06], [9.619, 8.668, 8.385], [2.504, 10.096, 6.953], [2.319, 4.42, 5.698], [2.261, 8.677, 6.151], [0.765, 8.012, 6.091], [6.91, 7.033, 10.028], [1.303, 0.606, 6.58], [10.314, 9.224, 5.48], [8.334, 9.835, 11.64], [5.412, 8.695, 6.374], [7.575, 3.194, 5.621], [4.799, 6.097, 16.496], [6.727, 8.171, 15.397], [3.398, 2.064, 9.582], [7.154, 6.394, 11.492], [8.691, 0.926, 11.155], [10.27, 4.335, 9.928], [4.936, 7.294, 7.116], [5.626, 4.603, 11.707], [0.91, 4.632, 11.039], [6.409, 2.52, 7.924], [6.594, 1.3, 8.985], [6.242, 6.45, 7.564], [2.35, 4.359, 10.377], [8.523, 5.543, 8.543], [9.28, 8.522, 11.492], [10.264, 0.127, 6.364], [8.053, 1.164, 9.651], [3.188, 6.416, 16.69], [3.774, 0.94, 12.02], [2.041, 3.981, 18.656], [5.049, 4.672, 15.785], [9.132, 2.937, 6.028], [0.816, 5.0, 5.952], [6.099, 10.469, 8.174], [2.391, 8.083, 10.578], [6.217, 2.586, 6.298], [9.75, 4.507, 8.417], [5.212, 7.482, 15.647], [9.269, 3.171, 7.632], [0.504, 5.069, 7.55], [4.152, 6.164, 6.24], [0.719, 6.55, 5.387], [4.322, 9.815, 10.166], [3.755, 4.588, 6.471], [5.764, 6.157, 17.798], [2.544, 9.824, 8.545], [3.454, 4.271, 8.034], [2.495, 7.838, 13.244], [7.463, 6.754, 8.556], [0.256, 8.615, 12.212], [7.87, 1.721, 12.331], [3.888, 0.28, 6.551], [4.923, 3.544, 5.972], [3.336, 8.739, 9.448], [9.679, 10.195, 7.827], [4.786, 3.392, 18.598], [2.607, 2.176, 20.574], [10.381, 2.168, 20.769], [4.011, 7.417, 21.064], [2.639, 0.419, 22.525], [7.891, 0.42, 22.525], [0.409, 0.878, 15.833], [8.418, 7.242, 12.057], [10.375, 5.664, 20.773], [7.885, 3.919, 22.54], [10.232, 9.66, 16.834], [3.712, 7.354, 19.035], [2.654, 4.782, 14.418], [0.944, 6.166, 11.606], [9.258, 3.915, 21.064], [2.635, 3.916, 22.534], [0.2, 0.413, 22.584], [0.504, 2.959, 16.078], [2.598, 5.662, 20.577], [7.873, 7.094, 15.098], [7.848, 5.662, 20.579], [0.26, 3.526, 17.944], [7.858, 2.178, 20.578], [10.382, 9.163, 20.765], [7.436, 3.896, 16.918], [2.479, 9.167, 17.116], [1.349, 2.167, 22.156], [7.888, 7.415, 22.53], [3.887, 0.475, 18.947], [5.446, 7.422, 22.594], [7.47, 5.247, 18.448], [3.123, 2.197, 18.335], [5.131, 3.608, 12.844], [8.608, 6.567, 17.767], [4.011, 3.919, 21.064], [6.6, 2.17, 22.161], [5.128, 9.167, 20.772], [1.524, 10.076, 14.703], [1.274, 1.29, 17.806], [9.53, 0.17, 18.983], [8.858, 1.231, 16.117], [2.428, 2.246, 14.119], [0.456, 5.369, 17.262], [0.196, 7.416, 22.589], [2.174, 8.258, 15.249], [5.451, 0.419, 22.586], [9.263, 7.413, 21.061], [5.444, 3.919, 22.593], [8.256, -0.043, 17.478], [4.017, 0.42, 21.06], [2.636, 7.415, 22.531], [6.595, 5.668, 22.164], [5.132, 2.171, 20.771], [4.042, 3.358, 14.573], [5.124, 5.67, 20.778], [0.886, 9.549, 18.475], [2.606, 9.166, 20.576], [2.126, 6.167, 18.483], [9.545, 6.329, 15.965], [6.001, 2.129, 14.92], [1.348, 9.163, 22.156], [9.128, 3.975, 18.959], [7.858, 9.166, 20.577], [1.018, 3.771, 14.235], [0.194, 3.914, 22.59], [9.268, 0.415, 21.059], [6.598, 9.167, 22.158], [3.851, 2.276, 16.448], [0.814, 7.609, 18.778], [1.344, 5.663, 22.16], [10.335, 1.735, 14.028], [5.859, 2.652, 17.034], [5.97, 0.56, 13.078], [4.766, 9.089, 18.043], [6.474, 9.289, 14.271], [6.547, 0.949, 17.766], [5.625, 6.24, 12.122], [9.697, 4.799, 14.679], [0.499, 7.436, 15.339], [7.296, 4.734, 11.472], [8.291, 2.926, 14.461], [1.39, 0.73, 12.572]]}, "run_times": ["melt and quench of 2 cells with the learned potential PET-MAD, 64 runs (154 atoms): 1,943 to 4,357 s each on 4 vCPUs (AMD EPYC, Intel Xeon).", "r²SCAN relaxation, 128 runs (154 atoms): 103 to 865 s each on 16 vCPUs (AMD EPYC, Intel Xeon).", "HSE06 single point, 4 runs (154 atoms): 361 to 417 s each on 16 vCPUs (AMD EPYC)."]}